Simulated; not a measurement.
{"formula": "Y6ScTe8", "space_group": "Fm-3m", "property": "Bader charges", "method": {"name": "r²SCAN+rVV10, with Bader's analysis of the density", "program": "our DFT code", "known_error": "In our tests on over 100 crystals, our DFT code's and VASP's mean charges of an element differed by 0.01 e in the median, and by about 0.3 e at most, in perchlorates, where our DFT code's match a calculation with all the electrons."}, "notes": ["Sites are numbered by element in the order of the structure's list, and are given only where an element's atoms differ by 0.05 e or more.", "A Bader charge is not an oxidation state: in a salt it's usually smaller, and in an alloy it also counts how the atoms share the space.", "Our own script averages the atoms' charges, and gives any maximum of the density on a bond between two like atoms of a non-metal or metalloid to those atoms.", "Electrons between the atoms, as in an electride, count as an atom's unless the density has a maximum there.", "The values leave out spin–orbit coupling."], "caution": "The crystal's structure or ground state is in some doubt; see the notes after the results.", "structure": {"cell": {"a": 12.2}, "sites": [["Y", "24d", 0, 0.25, 0.25], ["Sc", "4a", 0, 0, 0], ["Te", "8c", 0.25, 0.25, 0.25], ["Te", "24e", 0.2476, 0, 0]], "relaxed_in": "r²SCAN+rVV10", "starting_structure": "a calculated one from the Alexandria database"}, "values": {"mean_charges_e": {"Y": 1.69, "Sc": 1.59, "Te": -1.47}, "charges_of_unlike_sites_e": {"Te1": -1.6, "Te2": -1.43}, "mean_basin_volumes_Å3": {"Y": 16.9, "Sc": 12.9, "Te": 42.4}}, "ground_state": {"method": "r²SCAN+rVV10", "program": "our DFT code", "energy_above_hull_meV_per_atom": 24, "magnetic_order": "none", "kind_of_order_is_decided_in_this_method": false}, "notes_on_the_results": {"notes": ["The remaining notes are on the crystal's structure and ground state.", "The magnetic order is undecided, since the lowest states are too close to rank with confidence."]}, "run_times": {"this_property": ["Our DFT code, r²SCAN+rVV10 single point with Bader charges (15 atoms, 6×6×6 k-mesh): 48 s on 4 vCPUs (AMD EPYC)."]}}